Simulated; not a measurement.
{"fragment": "CH3N(C)CH2CH2N(CH)CH3", "formula": "C6H11N2", "face": "NiAl(110)", "about": "Part of a network of reactions for the thermal atomic layer deposition of NiAl on itself. The slab was cut from the crystal at rev-vdW-DF2's lattice (a = 2.881 Å), and is 6.2 Å thick, with its lowest 50% of atoms held and Al and Ni outermost. In rev-vdW-DF2 it had the lowest surface energy of 8 endings of 5 low-index faces that aren't polar, each in its smallest cell, at chemical potentials midway between those of the film's equilibria with its two neighbouring solids. In rev-vdW-DF2's tests of this slab with Cl, CO and an adatom, a finer k-mesh than the energies' moved an energy of adsorption by up to 0.02 eV (1.2%), a wider cell (where the site was the same) by 0.01 eV (1.1%), and more held layers by 0.04 eV (2.9%), where the percentages are of those energies' mean size.", "method": "Plane-wave PAW DFT. rev-vdW-DF2 made the structures and vibrations, from starts that learned potentials proposed, and r²SCAN+rVV10, optB88-vdW and RPBE are single points on those structures. optB88-vdW is close kin to rev-vdW-DF2, so their agreement shows little, and RPBE has no dispersion, so it binds large fragments too weakly. A star marks what is adsorbed. Each fragment is alone in its cell on a clean face, where a film that grows is crowded and rough. Energies are electronic, with no zero-point energy unless they say so. The slab is Al32Ni32, with its lowest 32 atoms held, in a cell of 0.94 nm² by 22.5 Å, with a dipole correction. Its k-mesh is 2×2 shifted for structures and 3×3 for energies, which are extrapolated from a Gaussian smearing of 0.2 eV. Each energy had a search for lower electronic states. rev-vdW-DF2's also tested for a magnet, and the other methods have spin only where it found one. Free molecules and solids were relaxed in rev-vdW-DF2 too, in cells and meshes of their own, and each method has one cutoff for them and the slab. Atoms count as bonded within 1.22 times the sum of their covalent radii plus 0.1 Å, and hollows of different stacking aren't told apart. Wavenumbers are with the slab held still, so by the reduced mass the stretch of a bond to one of its atoms is too low, by up to about half where that atom is much the lighter.", "search": "The learned potential PET-MAD relaxed 112 starts, which were made by docking it at random sites. It then tried 96 changes to the lowest. Another learned potential relaxed 144 more starts. DFT relaxed 5 of the proposed structures.", "known_errors": ["Against 9 binding energies of H, O and small molecules on Ru, Rh and Ir, derived from measurements, the mean absolute error was 0.33 eV (29% of the mean size) in rev-vdW-DF2, 0.49 (43%) in r²SCAN+rVV10, 0.33 (29%) in optB88-vdW and 0.29 (25%) in RPBE. In rev-vdW-DF2, all of them were too strong. RPBE's error is mostly that of NH₃ and two alkanes, which it binds too weakly or not at all. In rev-vdW-DF2, 7 differences between them of over 0.2 eV (0.61 on average) were 25% off, and 100% had the right sign. So rev-vdW-DF2 missed our pass mark (0.2 eV and 25%, with differences under 50% off and 85% right in sign). Trends between faces are barely tested. No measured case had a halogen, a precursor or a large ligand, or was on Mo or a compound.", "A random 75 early fragments were searched again, about three times as hard and from another seed. In rev-vdW-DF2 that found a state over 0.1 eV lower (3% of a mean formation energy) in 6 of them, by at most 0.8 eV. The larger ones among them had had about 50 to 65 starts on PET-MAD, where later ones have 112."], "first_starts_that_became_something_else_on_PET-MAD": {"cyclo[CCHN(CH3)CH2CH2N(CH3)]*": 11, "cyclo[CH2CH2N(CH)(CH3)CN(CH3)]*": 3, "cyclo[CH2CH2N(C)(CH3)CHN(CH3)]*": 1}, "formation_energy_eV": {"reaction": "6 CH4(g) + 2 NH3(g) → CH3N(C)CH2CH2N(CH)CH3* + 9.5 H2(g)", "rev-vdW-DF2": 7.07, "r²SCAN+rVV10": 7.77, "optB88-vdW": 7.02, "RPBE": 10.0, "range": "2.98 eV, 37% of their mean size (0.75 eV without RPBE)", "signs": "agree"}, "in_rev-vdW-DF2": {"bonded": "C to 2 Al and 2 Ni; N to 1 Al; C to 2 Al and 1 Ni", "bonds_to_the_slab_Å": {"C1–Ni(s)": [1.88, 1.91], "C1–Al(s)": [2.31, 2.52], "N13–Al(s)": [2.05], "C14–Ni(s)": [1.97], "C14–Al(s)": [2.03, 2.53]}, "own_bonds_Å": {"C1–N2": 1.35, "N2–C3": 1.46, "N2–C7": 1.48, "C7–C10": 1.53, "C10–N13": 1.49, "N13–C14": 1.51, "N13–C16": 1.48}, "bader_charge_e": -1.76, "bader_charges_e": {"C1": -0.32, "N2": -1.07, "C3": 0.32, "C7": 0.3, "C10": 0.28, "N13": -1.12, "C14": -0.61, "C16": 0.28}, "work_function_eV": {"clean": 4.89, "with_it": 3.36}, "d_band_centre_of_the_bonded_atoms_when_clean_eV": -1.53, "largest_move_of_a_slab_atom_Å": 0.19, "poses_and_their_eV_above_it_on_the_structures_mesh": [["C to 2 Al and 2 Ni; N to 1 Al; C to 2 Al and 1 Ni", 0.0], ["C to 1 Al and 2 Ni; N to 1 Al; C to 2 Al and 1 Ni", 0.06], ["C to 2 Al and 2 Ni; N to 1 Al; C to 1 Al and 2 Ni", 0.13], ["C to 2 Al and 2 Ni; N to 1 Al; C to 2 Al and 1 Ni", 0.21], ["C to 2 Al and 2 Ni; N to 1 Al; C to 1 Al and 2 Ni", 0.27]], "structure_Å": "C1 0.00 0.00 1.16; N2 -0.13 0.15 2.49; C3 -0.80 -0.88 3.29; H4 -0.38 -0.88 4.31; H5 -1.89 -0.69 3.34; H6 -0.64 -1.85 2.81; C7 -0.14 1.50 3.11; H8 -1.08 1.99 2.80; H9 -0.20 1.35 4.20; C10 1.07 2.37 2.76; H11 1.60 2.68 3.68; H12 1.77 1.80 2.14; N13 0.73 3.62 2.00; C14 1.98 4.28 1.47; H15 2.69 4.43 2.30; C16 -0.02 4.54 2.88; H17 -0.94 4.05 3.25; H18 0.61 4.84 3.73; H19 -0.31 5.43 2.31; Al(s) -1.64 1.08 -0.06; Al(s) 1.80 -1.34 0.01; Ni(s) 0.87 0.99 -0.18; Ni(s) -0.70 -1.31 -0.04; Al(s) 0.06 3.39 0.08; Al(s) 1.75 5.79 0.13; Ni(s) 2.73 3.37 -0.10"}, "run_times": ["a search for a fragment's poses with the learned potential PET-MAD (83 atoms): 542 s on 16 vCPUs (AMD EPYC).", "relaxations with a learned potential, and not DFT (83 atoms): 16 s on one shared H100.", "rev-vdW-DF2 relaxation of a slab, 6 runs (64 to 83 atoms): 23 to 162 s each on 16 vCPUs (AMD EPYC, Intel Xeon).", "rev-vdW-DF2 single point on a slab, with a search for lower electronic states, 4 runs (64 to 83 atoms): 11 to 261 s each on 16 vCPUs (AMD EPYC, Intel Xeon).", "r²SCAN+rVV10 single point on a slab, with a search for lower electronic states, 2 runs (64 to 83 atoms): 71 to 198 s each on 16 vCPUs (AMD EPYC, Intel Xeon).", "optB88-vdW single point on a slab, with a search for lower electronic states, 2 runs (64 to 83 atoms): 18 to 29 s each on 16 vCPUs (AMD EPYC).", "RPBE single point on a slab, with a search for lower electronic states, 2 runs (64 to 83 atoms): 17 to 72 s each on 16 vCPUs (AMD EPYC, Intel Xeon).", "rev-vdW-DF2 force constants of an adsorbate by finite differences in the DFT code, 4 runs (83 atoms): 307 to 537 s each on 16 vCPUs (AMD EPYC, Intel Xeon)."]}